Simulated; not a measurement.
{"formula": "Y5GaS4", "space_group": "I4/m", "property": "relaxed structure and formation energy", "method": {"name": "r²SCAN", "program": "dft", "known_error": "On compounds other than oxides and halides in our tests, it missed measured formation enthalpies by 0.06 eV per atom and volumes by 1.6% on average. Its competing phases and elements may have used one too. Put on one zero, their energies agreed within 0.13 meV per atom in nine of ten, but about one magnetic run in fifty ended in another state."}, "notes": ["A learned potential took the relaxation's first steps, and DFT finished it. No distortion of lower symmetry was looked for, except any that an order of spins or orbitals brings, so the crystal may be unstable against one.", "The hull is built from a list of measured and predicted phases of these elements, in the same method. Most of those were relaxed by a learned potential and then loosely by DFT, which in a few left the potential's cell as it was.", "In our tests the cohesive energies of 22 transition metals missed by 0.4 eV per atom on average, and a compound carries its elements' errors in proportion.", "The states at the Fermi level are averaged over about 0.1 eV.", "A label such as Y1 counts that element's sites, in the structure's order.", "The formation energy is relative to hcp Y (ferromagnetic in r²SCAN, unlike the real metal; the moments lower that metal by about 40 meV per Y atom), α-Ga and orthorhombic S₈.", "Our list of phases has no other structure of this formula, so none was compared."], "values": {"formation_energy_eV_per_atom": -1.998, "energy_above_hull_meV_per_atom": 0, "cohesive_energy_eV_per_atom": 5.52, "band_gap_eV": 0.0, "states_at_fermi_level_per_eV_per_atom": 0.29, "unenhanced_sommerfeld_coefficient_mJ_per_K2_per_mol_of_atoms": 0.68, "density_g_per_cm3": 4.82, "volume_Å3_per_atom": 22.15, "magnetic_order": "none", "dimensions_of_bonding": 3, "is_polar": false, "nearest_neighbours_Å": {"Y–S": 2.79, "Y–Ga": 2.8}, "neighbours": {"Y1": "2 Ga at 2.80 Å and 4 S at 2.83 Å", "Y2": "5 S at 2.79 to 2.82 Å and 1 Ga at 2.80 Å", "Ga": "6 Y at 2.80 Å [octahedron]", "S": "6 Y at 2.79 to 2.83 Å"}, "shortest_distances_of_other_pairs_Å": {"Y–Y": 3.96}, "lowest_mixture_of_other_formulas": [{"formula": "Y4GaS3", "space_group": "I4/mmm", "share_of_atoms": 0.8, "formation_energy_eV_per_atom": -1.93, "structure_is_from": "Alexandria"}, {"formula": "YS", "space_group": "Fm-3m", "share_of_atoms": 0.2, "formation_energy_eV_per_atom": -2.264, "structure_is_from": "the Materials Project"}], "energy_above_that_mixture_meV_per_atom": -1}, "structure": {"cell": {"a": 8.891, "c": 5.604}, "sites": [["Y", "2a", 0, 0, 0], ["Y", "8h", 0.2008, 0.4002, 0], ["Ga", "2b", 0, 0, 0.5], ["S", "8h", 0.0995, 0.6975, 0]], "relaxed_in": "r²SCAN", "before_relaxation": {"source": "a calculated one from the Alexandria database", "space_group": "I4/m", "cell": {"a": 8.907, "c": 5.614}, "sites": [["Y", "2a", 0, 0, 0], ["Y", "8h", 0.1988, 0.3999, 0], ["Ga", "2b", 0, 0, 0.5], ["S", "8h", 0.0999, 0.6982, 0]]}}, "notes_on_the_results": {"notes": ["Through its 4 S, Y1 shares edges with 4 Y, and corners with 12 Y (Y–S–Y 89 to 179°). Through its 5 S, Y2 shares edges with 8 Y, and corners with 9 Y (Y–S–Y 89 to 179°). That count leaves out Ga.", "The relaxed crystal is itself among the listed phases, one from Alexandria.", "No lower state came from starting with parallel spins.", "Its electrons could fill whole bands, but these overlap the next by at least 1.81 eV."]}, "run_times": {"relaxation_and_ground_state": ["The learned potential PET-MAD, first guess at the structure, which DFT may not use (10 atoms): 15 s on 4 vCPUs (AMD EPYC).", "r²SCAN single point, 5 runs (10 atoms): from 8 s (45 k-points, spin-polarised) to 17 s (160 k-points, spin-polarised, light settings) on 4 vCPUs (AMD EPYC), summing to 62 s.", "r²SCAN relaxation (10 atoms, 180 k-points, 5 steps): 11 s on 16 vCPUs (AMD EPYC).", "r²SCAN single point with band energies (10 atoms, 256 k-points, bands at 191 k-points): 13 s on 16 vCPUs (AMD EPYC).", "Together these used 12 vCPU-minutes."]}}